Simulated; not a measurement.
{"material": "amorphous SiO₂/largely crystalline HfO₂ with an oxide layer of 75% Sr and 25% Y", "family": "dipole layers between amorphous silica and largely crystalline hafnia", "design": {"dopant": "Y", "codopant": "Sr", "share": 75}, "added_cations_1e14_per_cm2": {"Sr": 5.44, "Y": 1.81}, "method": "Learned potentials made this structure. NEP89 quenched the two films, and PET-MAD relaxed them, and then, with every mass set to 25 u, melted the middle of the stack at 5000 K, held it at 3200 K for 4.5 ps, cooled it to 1400 K in 9 ps and then to 100 K, and relaxed it. r²SCAN at 500 eV (PAW, Γ point, dipole correction) then relaxed it for up to 12 steps, towards 0.12 eV/Å. Atoms tagged 0 stayed where the potentials put them, and those tagged 2 moved as one body. The undoped stacks' and crystalline oxides' values were calculated beforehand in the DFT code, with the same PAW files. A threshold shift is the vacuum step of a blank, which is the same stack with a layer of HfO₂, less this stack's.", "check_against_measurements": "This method missed its check: for six elements, differences between mean shifts were 0.32 V off, where 0.25 was allowed and predicting no change gives 0.44. That supports a large change's direction, and not its size. The other quantities are unchecked. Measured with Sr alone, in other stacks: the most negative of five caps of unknown dose (Kirsch et al., Applied Physics Letters, 2008), whose shifts were 0.25 to 0.6 V in size (Sivasubramani et al., VLSI Symposium 2007). Measured with Y alone, in other stacks: −0.14 V for 0.1 nm of its oxide, and −0.22 V for 0.7 nm (Zheng et al., IEEE Transactions on Electron Devices, 2022).", "limits": "There is no silicon channel, gate metal or fixed charge, and the layer was put at the interface by hand. The potentials have no explicit long-range electrostatics. PET-MAD's energies favour large dipoles more than r²SCAN's do, so it probably exaggerates differences between layers. The slab's free faces can set its gap. The melt's height is fixed by an assumed volume for each oxide, which the added thickness mostly repeats.", "note": "This is one small glass. Its step scatters from glass to glass by 0.6 to 1.2 V, depending on the layer, so only the mean of many is a prediction. A state's shares are as the DFT code divides it among the atoms, and another division would give other shares.", "zero_of_the_shifts": "The blank only adds HfO₂ to HfO₂, which should shift nothing, yet its vacuum step lies 0.26 ± 0.05 V from that of the stack with no layer, for an unknown cause. So the zero of these shifts is unsure by about that much, and those from the blank were mostly more negative than the measured ones.", "threshold_shift_of_all_cells_V": {"mean": -1.021, "standard_error": 0.069, "cells": 126, "mean_from_the_stack_with_no_layer": -0.76}, "r2SCAN": {"vacuum_step_hafnia_less_silica_eV": -0.848, "slab_gap_eV": 4.393, "highest_filled_state_shares": {"Si": 0.04, "O": 0.95, "Hf": 0.0, "Sr": 0.02, "Y": 0.0}, "lowest_empty_state_shares": {"Si": 0.06, "O": 0.61, "Hf": 0.19, "Sr": 0.14, "Y": 0.01}, "threshold_shift_V": -0.985, "largest_force_left_eV_per_angstrom": 0.101, "dopants": {"Sr": {"effective_coordination_number": 4.91, "oxygen_bond_angstrom": 2.486, "share_of_its_oxygens_on_Si": 0.62, "share_of_its_oxygens_on_Hf": 0.54}, "Y": {"effective_coordination_number": 4.94, "oxygen_bond_angstrom": 2.222, "share_of_its_oxygens_on_Si": 0.44, "share_of_its_oxygens_on_Hf": 0.56}}, "Si_O_Si_bridges": 40, "oxygens_on_one_Si": 16, "O_O_bonds": 0}, "structure_from_the_learned_potentials": {"cell_angstrom": [10.5, 10.5, 29.0], "elements": "Si O O O O Si O Si O O O O O O O O Si O O O O Si Si O Si Si Si Si O O O O O O O O O Si O O O Si Si O O O Si O Si Si Si Si O O Si O O O O O O O Si Si O O Si Si O Si O O Hf O O O Hf O O Hf O Hf Hf Hf O O O Hf Hf Hf O O O O O O O O O O O Hf O Hf Hf O O O Hf Hf O Hf O Hf O O O O O Hf Hf O O O O O Hf O O O O Hf Hf O Hf O O O O O O O Hf Hf Sr Y O O Y O O O Sr O Sr Sr Sr O Sr O O", "tags": "11111001100110100000000001110111011111111100100110011011011010110000000121211111112121121212121212212222112111111121222221222111221221112222122211111111111111111", "positions_angstrom": [[1.745, 9.179, 10.998], [6.801, 1.571, 13.85], [9.069, 0.671, 11.532], [1.592, 5.492, 9.624], [4.158, 0.452, 10.04], [8.188, 0.898, 6.697], [1.486, 5.811, 5.048], [3.565, 0.628, 11.514], [2.224, 7.706, 10.645], [5.612, 6.841, 7.045], [10.018, 4.666, 8.308], [8.365, 3.013, 10.54], [6.579, 6.584, 13.209], [2.063, 1.444, 7.668], [8.853, 8.962, 10.165], [3.98, 1.221, 5.72], [5.26, 0.381, 6.29], [0.76, 6.857, 7.364], [5.217, 0.581, 7.891], [10.128, 4.132, 5.801], [8.543, 2.496, 7.024], [6.962, 6.324, 7.843], [1.515, 7.2, 5.957], [6.756, 0.891, 5.885], [4.861, 9.972, 8.999], [1.82, 6.174, 11.075], [9.603, 2.055, 10.794], [9.997, 4.617, 16.847], [9.312, 0.175, 5.723], [2.575, 1.864, 11.598], [6.02, 10.121, 15.529], [0.547, 6.117, 12.004], [3.102, 7.544, 6.171], [4.642, 7.995, 14.357], [4.914, 0.82, 12.407], [2.918, 9.748, 12.003], [6.267, 9.439, 9.685], [1.483, 2.425, 12.73], [1.66, 10.196, 9.738], [10.404, 1.586, 9.389], [6.581, 5.558, 9.205], [5.328, 2.077, 13.387], [1.259, 4.335, 5.762], [4.125, 8.691, 8.306], [8.541, 8.718, 12.714], [7.865, 5.227, 6.978], [2.407, 1.551, 6.038], [5.748, 6.41, 15.893], [5.411, 6.542, 14.292], [0.943, 5.465, 8.185], [9.067, 4.085, 7.056], [7.753, 9.144, 8.995], [4.984, 3.425, 12.412], [0.387, 9.993, 7.587], [7.104, 0.874, 15.389], [1.25, 1.407, 13.933], [1.448, 0.438, 5.342], [0.387, 9.251, 11.831], [3.26, 5.458, 11.577], [7.754, 7.709, 8.276], [0.176, 2.755, 11.829], [8.077, 10.421, 8.042], [9.323, 9.578, 11.626], [3.675, 4.482, 12.79], [0.643, 8.482, 5.405], [5.111, 9.277, 5.966], [0.287, 9.986, 5.964], [4.492, 8.036, 6.849], [2.027, 2.975, 5.304], [0.948, 0.635, 8.588], [1.867, 4.512, 7.265], [2.332, 3.727, 13.265], [8.418, 9.709, 22.413], [8.894, 4.119, 18.057], [4.537, 9.702, 23.9], [8.631, 2.735, 20.234], [10.077, 1.077, 19.852], [5.95, 2.644, 20.074], [6.153, 8.395, 17.988], [1.968, 9.879, 18.22], [8.853, 8.357, 18.166], [2.223, 6.251, 18.669], [0.583, 0.948, 23.51], [4.917, 8.467, 16.388], [7.303, 0.96, 22.13], [0.801, 4.731, 17.933], [3.801, 7.428, 17.991], [5.835, 0.955, 23.524], [4.849, 7.907, 19.784], [3.175, 6.193, 22.419], [1.113, 7.926, 18.147], [1.728, 9.695, 23.938], [8.746, 6.226, 20.193], [4.537, 6.197, 23.901], [5.902, 6.199, 19.853], [1.73, 6.192, 23.938], [8.543, 0.112, 15.355], [6.983, 6.209, 23.952], [1.732, 2.694, 23.937], [0.738, 6.218, 20.048], [4.587, 4.453, 21.936], [0.586, 7.946, 23.515], [4.584, 0.95, 21.938], [0.584, 4.445, 23.514], [2.221, 2.748, 18.565], [3.342, 1.018, 18.397], [4.54, 2.705, 23.893], [0.966, 10.169, 16.316], [7.288, 2.588, 18.49], [10.088, 7.986, 19.756], [3.394, 4.521, 18.389], [4.757, 0.869, 19.844], [3.39, 6.294, 20.313], [9.972, 4.558, 19.851], [9.83, 0.96, 21.926], [6.083, 4.153, 18.083], [9.835, 7.954, 21.931], [4.588, 7.945, 21.941], [9.788, 9.709, 23.884], [5.834, 4.455, 23.526], [8.421, 6.209, 22.419], [7.179, 2.154, 16.372], [7.306, 7.957, 22.133], [6.983, 2.706, 23.946], [6.98, 9.706, 23.943], [8.709, 9.748, 20.346], [4.921, 4.435, 19.819], [5.993, 9.618, 20.214], [2.057, 0.945, 22.122], [9.789, 6.203, 23.892], [8.764, 0.938, 18.272], [8.419, 2.71, 22.415], [3.173, 9.696, 22.421], [0.659, 9.776, 19.856], [7.442, 9.78, 18.782], [3.42, 9.564, 20.069], [9.832, 4.457, 21.93], [2.061, 7.944, 22.129], [7.305, 4.462, 22.135], [2.057, 4.445, 22.124], [3.446, 2.706, 20.286], [9.791, 2.705, 23.886], [5.836, 7.952, 23.528], [3.173, 2.697, 22.416], [4.535, 4.026, 16.248], [2.764, 0.92, 15.464], [3.403, 9.624, 16.632], [4.397, 2.182, 14.654], [10.056, 1.377, 16.301], [10.147, 3.436, 15.814], [0.69, 2.898, 19.988], [0.835, 1.196, 18.232], [6.264, 9.239, 13.044], [2.438, 2.675, 16.563], [9.905, 8.37, 15.902], [8.695, 6.285, 11.863], [7.412, 6.226, 17.867], [4.301, 5.318, 14.04], [6.203, 3.449, 9.962], [6.176, 0.834, 18.359], [9.524, 6.047, 16.331]]}, "structure_after_r2SCAN": {"cell_angstrom": [10.5, 10.5, 29.0], "elements": "Si O O O O Si O Si O O O O O O O O Si O O O O Si Si O Si Si Si Si O O O O O O O O O Si O O O Si Si O O O Si O Si Si Si Si O O Si O O O O O O O Si Si O O Si Si O Si O O Hf O O O Hf O O Hf O Hf Hf Hf O O O Hf Hf Hf O O O O O O O O O O O Hf O Hf Hf O O O Hf Hf O Hf O Hf O O O O O Hf Hf O O O O O Hf O O O O Hf Hf O Hf O O O O O O O Hf Hf Sr Y O O Y O O O Sr O Sr Sr Sr O Sr O O", "tags": "11111001100110100000000001110111011111111100100110011011011010110000000121211111112121121212121212212222112111111121222221222111221221112222122211111111111111111", "positions_angstrom": [[1.762, 9.228, 10.998], [6.76, 1.924, 13.692], [9.316, 0.733, 11.614], [1.554, 5.577, 9.63], [4.202, 0.406, 10.11], [8.188, 0.898, 6.697], [1.486, 5.811, 5.048], [3.492, 0.754, 11.5], [2.348, 7.816, 10.576], [5.612, 6.841, 7.045], [10.018, 4.666, 8.308], [8.248, 2.824, 10.398], [6.617, 6.928, 13.36], [2.063, 1.444, 7.668], [8.737, 9.076, 10.283], [3.98, 1.221, 5.72], [5.26, 0.381, 6.29], [0.76, 6.857, 7.364], [5.217, 0.581, 7.891], [10.128, 4.132, 5.801], [8.543, 2.496, 7.024], [6.962, 6.324, 7.843], [1.515, 7.2, 5.957], [6.756, 0.891, 5.885], [4.861, 9.972, 8.999], [1.904, 6.304, 11.028], [9.598, 2.086, 10.707], [9.779, 5.288, 16.545], [9.312, 0.175, 5.723], [2.548, 2.029, 11.374], [5.998, 10.554, 15.435], [0.78, 6.24, 12.126], [3.102, 7.544, 6.171], [4.57, 8.418, 14.161], [4.741, 1.049, 12.501], [2.806, 9.92, 12.054], [6.255, 9.435, 9.682], [1.476, 2.679, 12.474], [1.666, 10.249, 9.749], [10.399, 1.603, 9.32], [6.492, 5.568, 9.151], [5.248, 2.367, 13.345], [1.259, 4.335, 5.762], [4.125, 8.691, 8.306], [8.669, 8.942, 12.966], [7.865, 5.227, 6.978], [2.407, 1.551, 6.038], [5.442, 6.871, 15.861], [5.297, 6.945, 14.234], [0.943, 5.465, 8.185], [9.067, 4.085, 7.056], [7.747, 9.142, 9.014], [4.991, 3.672, 12.335], [0.387, 9.993, 7.587], [7.039, 1.335, 15.254], [1.219, 1.708, 13.704], [1.448, 0.438, 5.342], [0.392, 9.099, 11.782], [3.397, 5.626, 11.372], [7.754, 7.709, 8.276], [0.151, 3.003, 11.602], [8.077, 10.421, 8.042], [9.377, 9.621, 11.698], [3.717, 4.738, 12.652], [0.643, 8.482, 5.405], [5.111, 9.277, 5.966], [0.287, 9.986, 5.964], [4.492, 8.036, 6.849], [2.027, 2.975, 5.304], [0.948, 0.635, 8.588], [1.867, 4.512, 7.265], [2.372, 3.942, 13.052], [8.134, 10.374, 22.211], [8.701, 4.787, 17.766], [4.254, 10.367, 23.698], [8.384, 3.41, 20.007], [9.834, 1.725, 19.678], [5.715, 3.274, 19.891], [5.909, 8.981, 17.834], [1.765, 10.517, 18.083], [8.626, 8.972, 17.972], [1.985, 6.898, 18.454], [0.3, 1.613, 23.308], [4.717, 9.002, 16.196], [7.019, 1.625, 21.928], [0.568, 5.474, 17.599], [3.562, 8.035, 17.796], [5.551, 1.62, 23.322], [4.596, 8.538, 19.593], [2.892, 6.858, 22.217], [0.883, 8.588, 17.968], [1.445, 10.36, 23.736], [8.48, 6.875, 19.979], [4.254, 6.862, 23.699], [5.642, 6.829, 19.674], [1.446, 6.858, 23.736], [8.515, 0.666, 15.263], [6.699, 6.874, 23.75], [1.449, 3.359, 23.735], [0.482, 6.852, 19.832], [4.304, 5.118, 21.734], [0.302, 8.611, 23.313], [4.3, 1.615, 21.736], [0.301, 5.11, 23.312], [1.988, 3.389, 18.371], [3.158, 1.693, 18.136], [4.257, 3.37, 23.691], [0.798, 10.86, 16.213], [7.071, 3.204, 18.296], [9.847, 8.636, 19.567], [3.158, 5.154, 18.199], [4.528, 1.518, 19.644], [3.116, 6.964, 20.114], [9.71, 5.228, 19.644], [9.547, 1.625, 21.724], [5.868, 4.764, 17.906], [9.551, 8.619, 21.729], [4.304, 8.61, 21.739], [9.504, 10.374, 23.682], [5.551, 5.12, 23.324], [8.137, 6.874, 22.217], [7.092, 2.67, 16.18], [7.022, 8.622, 21.931], [6.7, 3.371, 23.744], [6.697, 10.371, 23.741], [8.448, 10.397, 20.142], [4.68, 5.058, 19.634], [5.74, 10.267, 20.008], [1.773, 1.61, 21.92], [9.505, 6.868, 23.69], [8.561, 1.561, 18.098], [8.135, 3.374, 22.213], [2.89, 10.361, 22.219], [0.409, 10.422, 19.685], [7.197, 10.4, 18.574], [3.161, 10.231, 19.839], [9.549, 5.122, 21.728], [1.778, 8.609, 21.927], [7.022, 5.127, 21.933], [1.774, 5.11, 21.922], [3.2, 3.344, 20.081], [9.507, 3.37, 23.684], [5.553, 8.618, 23.326], [2.89, 3.362, 22.214], [4.304, 4.552, 16.109], [2.601, 1.498, 15.354], [3.232, 10.188, 16.45], [4.396, 2.605, 14.652], [9.892, 2.078, 16.176], [9.883, 4.14, 15.449], [0.445, 3.61, 19.759], [0.632, 1.837, 18.12], [6.332, 9.457, 12.816], [2.099, 3.306, 16.357], [9.769, 9.092, 15.718], [9.15, 6.304, 13.253], [7.163, 6.851, 17.719], [4.245, 5.683, 13.878], [6.149, 3.525, 9.923], [5.954, 1.479, 18.167], [9.306, 6.669, 15.854]]}, "run_times": ["melt and quench of 2 cells with the learned potential PET-MAD, 64 runs (161 atoms): 2,506 to 7,075 s each on 4 vCPUs (AMD EPYC, Intel Xeon).", "r²SCAN relaxation, 128 runs (161 atoms): 135 to 1,122 s each on 16 vCPUs (AMD EPYC, Intel Xeon).", "HSE06 single point, 4 runs (161 atoms): 545 to 1,214 s each on 16 vCPUs (AMD EPYC, Intel Xeon)."]}